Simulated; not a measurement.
{"formula": "Cs2LiPS4", "space_group": "Fddd", "property": "electric field gradients and quadrupole couplings", "method": {"name": "r²SCAN+rVV10", "program": "dft", "known_error": "In our tests on 74 crystals, 83 quadrupole couplings of various elements lay typically 10% from the measured ones, and within 25% four times in five, though small ones can be far off."}, "notes": ["The gradients are for atoms at rest. Vzz is the tensor's principal value of largest size. A coupling is the size of eQVzz/h, for the isotope's tabulated quadrupole moment Q (Stone, IAEA, INDC(NDS)-0833, 2021).", "The remaining notes are on the crystal's structure and ground state.", "The gap in r²SCAN+rVV10 is typically 20 to 30% too narrow, by our tests."], "caution": "The crystal's structure or ground state is in some doubt; see the notes after the results.", "structure": {"origin_choice": 2, "cell": {"a": 5.8, "b": 13.316, "c": 24.214}, "sites": [["Cs", "16g", 0.125, 0.125, 0.3008], ["Li", "8a", 0.125, 0.125, 0.125], ["P", "8b", 0.125, 0.125, 0.625], ["S", "32h", 0.0822, 0.2868, 0.8264]], "relaxed_in": "r²SCAN+rVV10", "starting_structure": "a calculated one from the Alexandria database"}, "values": {"sites": {"Cs": {"Vzz_1e21_V_per_m2": 11.0, "asymmetry": 0.74, "isotope": "133Cs", "quadrupole_coupling_size_MHz": 0.91, "highest_NQR_line_MHz": 0.184}, "Li": {"Vzz_1e21_V_per_m2": -0.011, "asymmetry": 0.52, "Vzz_axis": "along a", "isotope": "7Li", "quadrupole_coupling_size_MHz": 0.011, "highest_NQR_line_MHz": 0.005}, "P": {"Vzz_1e21_V_per_m2": 0.116, "asymmetry": 0.65}, "S": {"Vzz_1e21_V_per_m2": 18.9, "asymmetry": 0.03, "isotope": "33S", "quadrupole_coupling_size_MHz": 31.8, "highest_NQR_line_MHz": 15.9}}}, "ground_state": {"method": "r²SCAN+rVV10", "program": "dft", "energy_above_hull_meV_per_atom": 29, "magnetic_order": "none"}, "notes_on_the_results": {"notes": ["The remaining notes are on the crystal's structure and ground state.", "The crystal lies 29 meV per atom above another structure of this formula, one from our own calculations in space group C2/c."]}, "run_times": {"this_property": ["r²SCAN+rVV10 single point with electric field gradients (16 atoms, 120 k-points): 18 s on 16 vCPUs (Intel Xeon)."]}}